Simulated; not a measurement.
{"formula": "Cs2PbNpS4", "space_group": "P2/m", "property": "Bader charges", "method": {"name": "r²SCAN+rVV10, with Bader's analysis of the density", "program": "our DFT code", "known_error": "In our tests on over 100 crystals, our DFT code's and VASP's mean charges of an element differed by 0.01 e in the median, and by about 0.3 e at most, in perchlorates, where our DFT code's match a calculation with all the electrons."}, "notes": ["Sites are numbered by element in the order of the structure's list, and are given only where an element's atoms differ by 0.05 e or more.", "A Bader charge is not an oxidation state: in a salt it's usually smaller, and in an alloy it also counts how the atoms share the space.", "Our own script averages the atoms' charges, and gives any maximum of the density on a bond between two like atoms of a non-metal or metalloid to those atoms.", "The values leave out spin–orbit coupling.", "The remaining notes are on the crystal's structure and ground state.", "A partly filled 5f shell has several states in r²SCAN, and a calculation can end in one that is up to 0.1 eV per atom above the lowest, with another gap and another ranking of the magnetic orders.", "The ground state's moments on neptunium are the spins alone, without the orbital moments that spin–orbit coupling brings. The real moments on neptunium, and their order, may be quite different, or they may vanish.", "r²SCAN puts the filled 5f levels of neptunium too high and the empty ones too low, so the real gap may be much wider than r²SCAN's.", "r²SCAN+rVV10 can choose the wrong magnetic order, or give one to a crystal that really has none."], "structure": {"cell": {"a": 7.36, "b": 4.182, "c": 8.291, "beta": 106.47}, "sites": [["Cs", "1a", 0, 0, 0], ["Cs", "1e", 0.5, 0.5, 0], ["Pb", "1f", 0, 0.5, 0.5], ["Np", "1g", 0.5, 0, 0.5], ["S", "2m", 0.2594, 0, 0.6876], ["S", "2n", 0.2923, 0.5, 0.3165]], "relaxed_in": "r²SCAN+rVV10", "starting_structure": "a calculated one from the Alexandria database"}, "values": {"mean_charges_e": {"Cs": 0.79, "Pb": 1.06, "Np": 2.04, "S": -1.17}, "charges_of_unlike_sites_e": {"S1": -1.14, "S2": -1.19}, "mean_basin_volumes_Å3": {"Cs": 36.8, "Pb": 25.2, "Np": 19.8, "S": 31.5}}, "ground_state": {"method": "r²SCAN+rVV10", "program": "our DFT code", "energy_above_hull_meV_per_atom": 0, "magnetic_order": "antiferromagnetic"}, "run_times": {"this_property": ["Our DFT code, r²SCAN+rVV10 single point with Bader charges (16 atoms, 80 k-points, spin-polarised): 56 s on 16 vCPUs (AMD EPYC)."]}}